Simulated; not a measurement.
{"formula": "AgAl3As2Te2", "space_group": "P-4m2", "property": "lattice thermal conductivity", "of": {"temperature_K": 300}, "method": {"name": "the phonons' Boltzmann equation with three-phonon, four-phonon and isotope scattering, and wave-like tunnelling between branches, on forces from r²SCAN+rVV10", "program": "The DFT code, phono3py 4.13 and FourPhonon 1.3, with our own scripts for the force constants", "known_error": "In our test of r²SCAN near 300 K on 44 crystals that are bonded in three dimensions, it lay typically 13% above single crystals' measured values and 50% above polycrystals', and one in ten was off by a factor of 2."}, "notes": ["The crystal is taken as perfectly ordered, and any mixing of its elements on one kind of site, as in a solid solution, would usually lower the conductivity, and greatly if their masses differ widely.", "The conductivity is a mean over directions, for the perfect lattice as it is at 0 K, whether or not that survives to this temperature.", "The force constants were fitted to the forces in 140 randomly displaced supercells, with Born charges found by perturbation theory with r²SCAN.", "The strongest bonds set the cubic forces' share, which says little of a loosely held atom.", "The carriers' medians are weighted by the heat that each mode carries, and that of the free path needn't be the product of the other two. These medians follow whichever modes still carry the heat, so more scattering can raise them.", "The carriers' speed along a direction is only its part that way, and the figures that name no direction are of the mean.", "Branches are counted from the lowest at each wavevector.", "The phonons' mesh has 1,445 wavevectors, and a listed mode's share of the heat is that of all its equivalent wavevectors together. The modes nearest Γ also stand for the longer waves that the mesh misses, so their shares, and those of the lowest frequencies, depend on the mesh. The four-phonon rates are sampled at random, so the lifetime and share of a mode that is scattered mostly that way can be far off.", "Tunnelling between branches is in the conductivity, and is left out of the shares of the heat and of the medians.", "The grains' walls are taken to scatter every phonon. The values by axis within one grain have the bulk crystal's tunnelling.", "Wavevectors q are in the reciprocal axes of the conventional cell.", "The values leave out spin–orbit coupling.", "The remaining notes are on the crystal's structure and ground state.", "r²SCAN+rVV10 puts Cu's and Ag's filled d levels too high, so such a compound's gap is typically 0.6 to 1.1 eV too narrow, and can close."], "caution": "Some of these results are doubtful; see the notes after them.", "structure": {"cell": {"a": 4.123, "c": 12.369}, "sites": [["Ag", "1a", 0, 0, 0], ["Al", "1d", 0, 0, 0.5], ["Al", "2f", 0.5, 0.5, 0.2775], ["As", "2g", 0, 0.5, 0.3886], ["Te", "2g", 0, 0.5, 0.8522]], "relaxed_in": "r²SCAN+rVV10", "starting_structure": "a calculated one, made by putting other elements into a structure from the Materials Project or the Crystallography Open Database and relaxing it with the learned potential PET-OMat"}, "values": {"conductivity_W_per_m_K": 2.8, "conductivity_by_axis_W_per_m_K": {"a": 3.7, "b": 3.7, "c": 1.1}, "isotopically_pure_conductivity_W_per_m_K": 2.8, "conductivity_in_100_nm_grains_W_per_m_K": 2.1, "conductivity_by_axis_within_one_100_nm_grain_W_per_m_K": {"a": 2.9, "b": 2.9, "c": 0.61}, "frequency_below_which_heat_is_carried_in_100_nm_grains_cm-1": {"50%": 75, "90%": 317}, "percent_of_heat_by_the_lowest_three_branches_in_100_nm_grains": 22, "lattice_thermal_diffusivity_mm2_per_s": 2.0, "isochoric_heat_capacity_MJ_per_m3_K": 1.44, "heat_carriers": {"median_free_path_nm": 16, "median_speed_km_per_s": 1.7, "median_lifetime_ps": 9.2, "percent_of_heat_capacity_that_carries_half_the_heat": 4.1}, "heat_carriers_along_the_best_direction": {"median_speed_km_per_s": 1.5, "median_lifetime_ps": 8.6, "percent_of_heat_capacity_that_carries_half_the_heat": 2.7}, "heat_carriers_along_the_worst_direction": {"median_speed_km_per_s": 1.7, "median_lifetime_ps": 46, "percent_of_heat_capacity_that_carries_half_the_heat": 0.07}, "frequency_below_which_heat_is_carried_cm-1": {"50%": 63, "90%": 183}, "percent_of_heat_by_frequency_cm-1": {"0 to 50": 40, "50 to 100": 37, "100 to 150": 10, "150 to 200": 5, "200 to 250": 0, "250 to 300": 0, "300 to 350": 6, "over 350": 3}, "percent_of_heat_by_branch": {"1": 12, "2": 12, "3": 9, "4": 16, "5": 13, "6": 10, "7 to 24": 28}, "modes_that_carry_the_most_heat": [{"branch": 1, "at": "q = (1/17, 0, 0)", "equivalent_wavevectors": 4, "frequency_cm-1": 8, "speed_km_per_s": 1.7, "lifetime_ps": 410, "percent_of_heat": 4.1}, {"branch": 2, "at": "q = (1/17, 0, 0)", "equivalent_wavevectors": 4, "frequency_cm-1": 11, "speed_km_per_s": 2.4, "lifetime_ps": 140, "percent_of_heat": 3.0}, {"branch": 3, "at": "q = (0, 0, 1/5)", "equivalent_wavevectors": 2, "frequency_cm-1": 23, "speed_km_per_s": 4.3, "lifetime_ps": 51, "percent_of_heat": 2.0}, {"branch": 3, "at": "q = (1/17, 0, 0)", "equivalent_wavevectors": 4, "frequency_cm-1": 21, "speed_km_per_s": 3.6, "lifetime_ps": 42, "percent_of_heat": 1.9}, {"branch": 2, "at": "q = (1/17, 0, 1/5)", "equivalent_wavevectors": 8, "frequency_cm-1": 16, "speed_km_per_s": 1.9, "lifetime_ps": 70, "percent_of_heat": 1.7}, {"branch": 1, "at": "q = (1/17, 0, 1/5)", "equivalent_wavevectors": 8, "frequency_cm-1": 14, "speed_km_per_s": 1.6, "lifetime_ps": 79, "percent_of_heat": 1.4}, {"branch": 5, "at": "q = (2/17, 1/17, 1/5)", "equivalent_wavevectors": 16, "frequency_cm-1": 57, "speed_km_per_s": 3.3, "lifetime_ps": 12, "percent_of_heat": 1.3}, {"branch": 1, "at": "q = (0, 0, 1/5)", "equivalent_wavevectors": 2, "frequency_cm-1": 12, "speed_km_per_s": 2.0, "lifetime_ps": 140, "percent_of_heat": 1.1}], "heat_capacity_weighted_anharmonic_linewidth_percent_of_frequency": 2.0, "cubic_forces_at_classical_thermal_displacements_percent_of_harmonic": 18, "four_phonon_percent_of_heat_carrying_phonons_scattering": 21, "tunnelling_percent_of_conductivity": 3}, "ground_state": {"method": "r²SCAN+rVV10", "program": "dft", "energy_above_hull_meV_per_atom": 32, "magnetic_order": "none"}, "notes_on_the_results": {"notes": ["The conductivity would be 31% higher without four-phonon scattering, and 2% lower in the relaxation-time approximation.", "Our own correction for the longest sound waves, which phono3py's mesh samples poorly, gives 8% of the conductivity.", "Tunnelling isn't calculated again for the mean values without four-phonon scattering, with one isotope of each element and in grains, but is held at 0.09 W/(m K).", "By the fitted force constants, the lowest optical mode at Γ is 31 cm⁻¹, moving the atoms mostly perpendicular to c, with 40% of its kinetic energy on Te, 40% on Ag and 12% on As; and the lowest mode of the waves that double the cell, at X, is 16 cm⁻¹, moving the atoms mostly perpendicular to c, with 57% of its kinetic energy on Ag and 43% on Te. Under 40 cm⁻¹ the fit can be off by tens of cm⁻¹, and can hide a weak instability.", "A separate calculation of its harmonic spectrum, by frozen waves, found no imaginary mode at its own wavevectors."]}, "run_times": {"this_property": ["Drawing of randomly displaced supercells: 1 s on 4 vCPUs (AMD EPYC).", "r²SCAN+rVV10 single point, 116 runs: from 7 s (32 atoms, 2×2×2 k-mesh) to 35 s (40 atoms, 2×2×2 k-mesh) on 16 vCPUs, summing to 26 min.", "r²SCAN+rVV10 single point, 28 runs (24 atoms, 12 k-points): 17 to 25 s each on 4 vCPUs (AMD EPYC), summing to 9.5 min.", "r²SCAN DFPT permittivity and Born charges with their ground state (8 atoms, 128 k-points, 432-point k-mesh for the density and further k-points of its own for the field's response): 34 s on 16 vCPUs (AMD EPYC).", "phono3py and FourPhonon, phonon Boltzmann transport with three-phonon scattering and randomly sampled four-phonon processes, after a fit of force constants to given forces (8 atoms, 1,445 three-phonon q-points): 4.2 min on 16 vCPUs (AMD EPYC).", "Together these used 9.0 vCPU-hours."]}}